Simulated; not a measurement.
{"reaction": "HfCl2(NH2)2 → HfCl2(NH2) + NH2", "what": "Loss of NH2 from diamidodichlorohafnium as a radical, in the gas", "ligands": {"NH2": "amido"}, "about": "Each species is calculated as one uncharged molecule in vacuum, in its lowest form found, whatever its form in a real solid, liquid or vapour. Molecules are chosen to fill series, and some have never been made.", "series": ["Loss of NH2 from MCl2(NH2)2 as a radical, in the gas", "Loss of X from HfCl2X2 as a radical, in the gas", "Loss of NH2 from Hf(NH2)2Z2 as a radical, in the gas", "Loss of NH2 from Hf(NH2)ₙCl₄₋ₙ as a radical, in the gas"], "method": {"program": "The DFT code, in Gaussian basis sets, with all electrons and scalar relativity (X2C).", "structures": "Shapes, conformers and spins were searched with the learned potential OrbMol-v2. The lowest few of each spin were then relaxed in PBE0-D3(BJ), which also gave the harmonic vibrations. That used x2c-TZVPPall on C and H, and the energies' basis on other atoms.", "energies": "Single points on those structures, each with a search for lower electronic states, in x2c-TZVPPall (quadruple zeta from K on) with added diffuse functions, and with no counterpoise correction. Open shells are unrestricted, and so is a singlet where that lowers it. Each species has the spin that is lowest in ωB97M-V, which is the main method. ωB97M(2) is a double hybrid. Its second-order term can fail badly for a partly filled d shell, above all in the first row.", "CCSD(T)": "On restricted Hartree–Fock orbitals, in x2c-TZVPPall, plus MP2's change on going to x2c-QZVPPall with added diffuse functions. Hf to Hg instead have cc-pwCVTZ-PP and cc-pwCVQZ-PP, with core potentials. The valence is correlated, with any shells just under it, and the rest is frozen. It isn't extrapolated to a complete basis.", "thermal_terms": "An ideal gas at 1 bar, of rigid rotors with PBE0-D3(BJ)'s unscaled harmonic vibrations. The entropy of modes under about 100 cm⁻¹ is damped by Grimme's formula. Only one conformer counts, so entropies and free energies of floppy molecules are rough. All the methods share these terms, and the spin–orbit shift.", "charges_and_bond_orders": "Intrinsic charges and spin populations come from the DFT code's own form of intrinsic atomic orbitals, and bond orders are Wiberg–Mayer indices in similar orbitals.", "spin_orbit_coupling": "Its shift is that of self-consistent two-component PBE0, in a triple-zeta basis with spin–orbit core potentials on heavy atoms. A light degenerate radical has its first-order lowering instead, and a free F, Cl or Br atom has its hydride's shift plus that lowering (an atom's from the DFT code's built-in PBE atom)."}, "check_against_measurements": "This reaction counts as unchecked, as the check had too few cases like it. On 30 measured transition metals' bond enthalpies (nearly all to F, Cl or methyl, and none of them to Zr or Hf), ωB97M-V is off by a mean of 18 kJ/mol (4.8%), and passes the marks that were set beforehand.", "check_of_the_search": "Of 139 random reactions that were searched again, with 2.5 times the effort and other random starts, 0 of 263 species and 2 of 32 saddles came out over 4 kJ/mol lower. The largest fall in a barrier was 41 kJ/mol (13%). The reaction enthalpies moved by a mean of 0.1 kJ/mol (0.04%). That leaves out 1 whose repeat hadn't ended.", "products_less_reactants": {"enthalpy_at_298_K_kJ_per_mol": {"ωB97M-V": 444.2, "PBE0-D3(BJ)": 431.2, "r²SCAN-D4": 425.3, "ωB97M(2)": 445.2, "CCSD(T)": 442.5}, "agreement": "The 5 values agree on its sign. They span 20 kJ/mol, or 4% of ωB97M-V's.", "its_parts_kJ_per_mol": {"ωB97M-V electronic energy": 455.7, "spin–orbit shift": -0.2, "PBE0-D3(BJ) zero-point energy": -15.0, "heating to 298 K": 3.6}, "PBE0-D3(BJ)_entropy_at_298_K_J_per_mol_K": 154, "ωB97M-V_Gibbs_energy_at_1_bar_kJ_per_mol": {"298 K": 398, "500 K": 368, "700 K": 338}, "D3(BJ)_dispersion's_part_of_PBE0's_value_kJ_per_mol": 6.9}, "the_broken_bond_in_PBE0-D3(BJ)": {"ligand": "NH2", "distances_Å": {"Hf–N": 1.999}, "bond_order": 1.11, "relaxed_force_constant_N_per_m": 353, "ligand's_intrinsic_charge_e": -0.3, "ligand's_Bader_charge_e": -0.57, "electronic_energy_to_part_the_unrelaxed_fragments_kJ_per_mol": 468, "their_relaxation_afterwards_kJ_per_mol": {"the rest": -23, "the ligand": -3}}, "ceilings_on_the_rate": {"method": "A rough ceiling, as no path was searched: the equilibrium constant, times the rate at which the two products would rejoin if every collision of hard spheres 5 Å across did so, and at most kT/h. A barrier to rejoining, a change of spin or the need to line up makes the real rate lower, perhaps by powers of ten. It's the forward rate alone, in the high-pressure limit, so a small molecule at a reactor's pressure can be far slower, and a surface far faster. The rates aren't checked against measurements, and an error of 10 kJ/mol changes one 8-fold at 300 °C. The methods share their entropies, whose error can be tenfold too, and isn't in the spread.", "200 °C": {"log10_of_the_rate_per_s": {"ωB97M-V": -31.1, "PBE0-D3(BJ)": -29.6, "r²SCAN-D4": -29.0, "ωB97M(2)": -31.2, "CCSD(T)": -30.9}, "spread_across_methods_in_powers_of_ten": 2.2, "in_ωB97M-V": {"set_by": "the products' parting", "ΔH_kJ_per_mol": 443, "log10_of_the_prefactor_of_exp(−ΔH/RT)_per_s": 17.8}}, "300 °C": {"log10_of_the_rate_per_s": {"ωB97M-V": -22.6, "PBE0-D3(BJ)": -21.4, "r²SCAN-D4": -20.9, "ωB97M(2)": -22.7, "CCSD(T)": -22.4}, "spread_across_methods_in_powers_of_ten": 1.8, "in_ωB97M-V": {"set_by": "the products' parting", "ΔH_kJ_per_mol": 441, "log10_of_the_prefactor_of_exp(−ΔH/RT)_per_s": 17.7}}, "400 °C": {"log10_of_the_rate_per_s": {"ωB97M-V": -16.6, "PBE0-D3(BJ)": -15.6, "r²SCAN-D4": -15.2, "ωB97M(2)": -16.7, "CCSD(T)": -16.5}, "spread_across_methods_in_powers_of_ten": 1.5, "in_ωB97M-V": {"set_by": "the products' parting", "ΔH_kJ_per_mol": 440, "log10_of_the_prefactor_of_exp(−ΔH/RT)_per_s": 17.5}}}, "species": [{"species": "HfCl2(NH2)2", "name": "diamidodichlorohafnium", "formula": "H4Cl2HfN2", "spin": "singlet", "starts_relaxed": {"by the learned potential": 32, "by DFT, until clearly higher": 2}, "in_PBE0-D3(BJ)": {"bonds_to_the_centre": [{"ligand": "Cl", "count": 2, "distances_Å": {"Hf–Cl": 2.343}, "bond_order": 0.97, "relaxed_force_constant_N_per_m": 227, "ligand's_intrinsic_charge_e": -0.39}, {"ligand": "NH2", "count": 2, "distances_Å": {"Hf–N": 1.999}, "bond_order": 1.11, "relaxed_force_constant_N_per_m": 353, "ligand's_intrinsic_charge_e": -0.3}], "angles_degrees": {"Cl–Hf–Cl": [113], "Cl–Hf–N": [109, 110], "N–Hf–N": [105]}, "centre's_charge_e": {"intrinsic": 1.37, "Bader": 2.48}, "dipole_moment_D": 3.12, "highest_filled_level_eV": -7.82, "orbital_gap_eV": 6.93, "zero_point_energy_kJ_per_mol": 135.2, "entropy_at_298_K_J_per_mol_K": 402, "strongest_harmonic_infrared_bands_[cm⁻¹,km/mol]": [[471, 236], [501, 102], [642, 127], [1539, 110], [3568, 118]], "atoms_Å": "Hf 0.000 0.000 0.000; Cl -1.546 1.613 -0.706; Cl -0.020 -0.339 2.319; N -0.395 -1.730 -0.920; H 0.219 -2.228 -1.547; H -1.256 -2.250 -0.824; N 1.833 0.507 -0.596; H 2.051 1.098 -1.387; H 2.690 0.288 -0.107"}}, {"species": "HfCl2(NH2)", "name": "amidodichlorohafnium", "formula": "H2Cl2HfN", "spin": "doublet", "⟨S²⟩_in_ωB97M-V": 0.751, "starts_relaxed": {"by the learned potential": 24, "by DFT, until clearly higher": 5}, "in_PBE0-D3(BJ)": {"bonds_to_the_centre": [{"ligand": "Cl", "count": 2, "distances_Å": {"Hf–Cl": 2.328}, "bond_order": 1.01, "relaxed_force_constant_N_per_m": 234, "ligand's_intrinsic_charge_e": -0.37}, {"ligand": "NH2", "count": 1, "distances_Å": {"Hf–N": 1.984}, "bond_order": 1.19, "relaxed_force_constant_N_per_m": 362, "ligand's_intrinsic_charge_e": -0.28}], "angles_degrees": {"Cl–Hf–Cl": [129], "Cl–Hf–N": [116]}, "centre's_charge_e": {"intrinsic": 1.03, "Bader": 1.93}, "centre's_intrinsic_spin_population": 1.05, "dipole_moment_D": 2.52, "highest_filled_level_eV": -5.42, "orbital_gap_eV": 3.46, "zero_point_energy_kJ_per_mol": 69.7, "entropy_at_298_K_J_per_mol_K": 361, "strongest_harmonic_infrared_bands_[cm⁻¹,km/mol]": [[373, 69], [515, 109], [657, 85], [1538, 60], [3557, 67]], "atoms_Å": "Hf 0.000 0.000 0.000; Cl -0.686 2.171 0.484; Cl 1.560 -0.710 -1.575; N -0.857 -1.433 1.071; H -0.673 -2.424 0.987; H -1.553 -1.297 1.793"}}, {"species": "NH2", "name": "aminyl radical", "formula": "H2N", "smiles": "[NH2]", "spin": "doublet", "⟨S²⟩_in_ωB97M-V": 0.753}], "run_times": ["search over shapes, conformers and spins, with the learned potential OrbMol-v2, 3 runs (3 to 9 atoms): 13 to 46 s each on 4 vCPUs (AMD EPYC).", "PBE0-D3(BJ) relaxations and vibrations, in the DFT code, 3 runs (3 to 9 atoms): 11 to 1,214 s each on 4 vCPUs (AMD EPYC).", "single points in four functionals, with PBE0's charges and bond orders, in the DFT code, 3 runs (3 to 9 atoms): 13 to 142 s each on 4 vCPUs (AMD EPYC).", "PBE0 single points without and with spin–orbit coupling, in the DFT code, 3 runs (3 to 9 atoms): 6 to 60 s each on 4 vCPUs (AMD EPYC).", "CCSD(T) in a triple-zeta basis, and MP2 in a quadruple-zeta one, in the DFT code, 2 runs (6 to 9 atoms): 53 to 126 s each on 16 vCPUs (AMD EPYC).", "CCSD(T) in a triple-zeta basis, and MP2 in a quadruple-zeta one, in the DFT code (3 atoms): 6 s on 4 vCPUs (AMD EPYC).", "PBE0-D3(BJ) single points of the two unrelaxed fragments, in the DFT code (6 atoms): 19 s on 4 vCPUs (AMD EPYC)."]}